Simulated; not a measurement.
{"formula": "SrTa2O3(PO4)2", "space_group": "R-3m", "property": "elastic stiffness", "method": {"name": "r²SCAN, from the stresses under strains of about 1% with the atoms relaxed, at 0 K", "program": "dft", "known_error": "In our tests of r²SCAN on semiconductors and insulators without moments, the bulk modulus was typically 6% from the measured one (167 crystals), and the shear modulus 4%, mostly too high (57)."}, "notes": ["The constants are the independent ones, in Voigt's notation, with x along a and y in the plane of a and b.", "The first three moduli are a polycrystal's, as Hill's means of Reuss's and Voigt's bounds, and they give the sound speeds and the Debye temperature. The hydrostatic bulk modulus is a single crystal's, in the limit of zero pressure. The minimum conductivity is Cahill's estimate of what vibrations alone would carry in the same solid fully disordered, at high temperature, and isn't the crystal's.", "An elastically stable crystal can still have unstable vibrations.", "The values leave out spin–orbit coupling.", "The remaining notes are on the crystal's structure and ground state.", "In a wide-gap oxide of Ti, V, Nb, Ta, Mo or W, the gap in r²SCAN is typically 0 to 15% below the measured edge of absorption, by our tests."], "values": {"bulk_modulus_GPa": 94.7, "shear_modulus_GPa": 58.7, "young_modulus_GPa": 146, "poisson_ratio": 0.24, "elastically_stable": true, "elastic_constants_GPa": {"C11": 225, "C12": 81.3, "C13": 44.9, "C33": 117, "C44": 56.2, "C14": 23.5}, "density_g_per_cm3": 5.12, "hydrostatic_bulk_modulus_GPa": 88.3, "bulk_modulus_bounds_GPa": [88.3, 101], "shear_modulus_bounds_GPa": [54.1, 63.4], "universal_anisotropy_index": 1.0, "bulk_over_shear_modulus": 1.61, "young_moduli_along_x_y_z_GPa": [171, 171, 104], "linear_compressibilities_along_x_y_z_per_TPa": [2.27, 2.27, 6.8], "longitudinal_sound_speed_km_per_s": 5.81, "transverse_sound_speed_km_per_s": 3.39, "mean_sound_speed_km_per_s": 3.76, "debye_temperature_K": 465, "minimum_lattice_thermal_conductivity_W_per_m_K": 1.2}, "structure": {"cell": {"a": 5.268, "c": 27.808}, "sites": [["Sr", "3a", 0, 0, 0], ["Ta", "6c", 0, 0, 0.1272], ["P", "6c", 0, 0, 0.3937], ["O", "6c", 0, 0, 0.3398], ["O", "9d", 0.5, 0, 0.5], ["O", "18h", 0.1594, 0.8406, 0.5866]], "relaxed_in": "r²SCAN", "starting_structure": "a calculated one, made by putting other elements into a structure from the Materials Project or the Crystallography Open Database and relaxing it with the learned potential PET-OMat"}, "ground_state": {"method": "r²SCAN", "program": "dft", "energy_above_hull_meV_per_atom": 32, "magnetic_order": "none"}, "run_times": {"this_property": ["r²SCAN relaxation in a fixed cell for the elastic constants, 5 runs (16 atoms, 108 k-points): from 8 s (4 steps) to 18 s (6 steps) on 16 vCPUs (AMD EPYC), summing to 69 s."]}}